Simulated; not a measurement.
{"formula": "Ca2Pt6ZnB", "space_group": "R-3m", "property": "orbital make-up of the electronic states", "method": {"name": "r²SCAN, with Löwdin's projections of the states", "program": "our DFT code", "known_error": "In our tests on 61 crystals, our DFT code and VASP agreed within 0.05 eV on a centre and 1 point on a share nine times in ten, but another choice of orbitals often changes a share by 10 to 60% of itself, and typically moves a centre by 0.1 eV, or by 0.3 for an early metal's d and 0.7 for a metal's p."}, "notes": ["Our DFT code projects the states on free atoms' orbitals, made orthogonal by Löwdin's method, and our own script averages over energy, so counts and shares are approximate.", "A shell's centre is the mean energy of the middle 80% of its filled states, over all its element's atoms, and its marks are the means around their 10% and 90% points. Its count includes its share of the bonds, so a formally empty shell has one too.", "In our tests against measurement (in arXiv:1505.05245 and arXiv:2007.11150), r²SCAN put the d states of Zn and Cd 1.6 to 3.2 eV too high.", "Energies are from the Fermi level, and states are counted down to −12 eV, or −17 for Zn 3d and B 2p. A shell may have gaps between its marks, so its centre is a mean and needn't be a level. Weight in a distant band can pull a mark far out, and the centre too.", "Densities of states are of both spins, and are converged to about 5%, except beside narrow peaks and in dips. Those at the Fermi level are averaged over about 0.1 eV, so beside a steep edge they take in its tail.", "The rest of the states lies in shells that aren't named, such as most elements' outer s, or in no orbital, as between the atoms. Most metals' empty p shells aren't projected on, so their neighbours' counts and shares take in part of that weight.", "The empty d shell of Ca is projected on for the shares, and not for the counts.", "The d shell of Ca is wide enough to take in part of the neighbours' states, so its weight at the Fermi level can be too high.", "These states are calculated without spin–orbit coupling, which would split Pt 5d."], "structure": {"cell": {"a": 5.551, "c": 19.884}, "sites": [["Ca", "6c", 0, 0, 0.2923], ["Pt", "18h", 0.1613, 0.8387, 0.102], ["Zn", "3a", 0, 0, 0], ["B", "3b", 0, 0, 0.5]], "relaxed_in": "r²SCAN", "starting_structure": "a calculated one from the Alexandria database"}, "values": {"filled_shells": {"Pt 5d": {"electrons_per_atom": 9.1, "centre_eV": -2.99, "lower_mark_eV": -5.4, "upper_mark_eV": -1.2}, "Zn 3d": {"electrons_per_atom": 10.0, "centre_eV": -7.13, "lower_mark_eV": -7.5, "upper_mark_eV": -6.2}, "B 2p": {"electrons_per_atom": 2.7, "centre_eV": -5.15, "lower_mark_eV": -7.4, "upper_mark_eV": -1.0}}, "states_at_the_fermi_level_per_eV_per_atom": 0.32, "mean_states_per_eV_per_atom_in_ranges_from_the_fermi_level": {"−1.5 to 0 eV": 0.75, "−0.3 to 0 eV": 0.32, "0 to 0.3 eV": 0.32, "0 to 1.5 eV": 0.25}, "shares_at_the_fermi_level_percent": {"Pt 5d": 51, "B 2p": 9, "Ca 3d": 8, "the rest": 32}, "states_at_the_fermi_level_per_eV_per_atom_of_its_element": {"Ca 3d": 0.12, "Pt 5d": 0.27, "Zn 3d": 0.007, "B 2p": 0.3}}, "ground_state": {"method": "r²SCAN", "program": "our DFT code", "energy_above_hull_meV_per_atom": 87, "magnetic_order": "none"}, "notes_on_the_results": {"notes": ["Within 1.5 eV of the Fermi level the density of states, per eV and atom and averaged over about 0.1 eV, is highest (1.71) at −1.40 eV. Within 1.5 eV of the Fermi level it is lowest (0.19) at +1.00 eV."]}, "run_times": {"this_property": ["Our DFT code, r²SCAN single point with density of states, 2 runs (10 atoms, 8×8×8 k-mesh, 14×14×14 k-mesh for the density of states): 41 to 48 s each on 16 vCPUs (Intel Xeon).", "Of these, the runs added for the analysis of the shells (methods run: r²SCAN) used 11 vCPU-minutes.", "Of these, the runs added for the analysis of the Fermi level (methods run: r²SCAN) used 13 vCPU-minutes.", "A calculation may also rest on runs that weren't added for it."]}}